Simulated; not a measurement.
{"formula": "Ag2ZnIn2S5", "space_group": "Cm", "property": "point defect", "of": {"defect": "In vacancy", "site": ["In", "2a", 0.8092, 0, 0.8003]}, "method": {"name": "r²SCAN supercell at one k-point, searched from several starting structures in PBEsol, corrected for its size, and set against HSE06's band edges", "program": "VASP 6.6.1, with our DFT code for the band edges and the permittivity, and pydefect 0.10.1 for the correction", "known_error": "This sort of defect wasn't checked systematically, but donors' levels deeper than 0.1 eV were 0.4 eV from measured ones on average, and anion vacancies' 0.6 eV, and localised holes were up to 0.8 eV too deep; formation energies were 0.5 eV off for Schottky and Frenkel pairs, nearly all in halides, and a like calculation of neutral oxygen vacancies was 0.8 eV off."}, "notes": ["At a charge of −1 or above, the vacancy's holes can bond the anions around it in many ways. So further starting structures brought those anions together, or moved one towards the empty site. The most promising new structures, if any, were also relaxed in r²SCAN, and count where it finds them clearly lower. A still lower one isn't ruled out.", "The remaining notes are on the crystal's structure and ground state.", "r²SCAN puts Cu's and Ag's filled d levels too high, so such a compound's gap is typically 0.6 to 1.1 eV too narrow, and can close."], "caution": "Some of these results are doubtful; see the notes after them.", "values": {"host_band_gap_eV": 1.24, "stable_charges": [1, -1, -2, -3], "further_charges_may_be_stable": true, "transition_levels": [{"charges": "+1/-1", "above_valence_band_eV": 0.33, "below_conduction_band_eV": 0.91}, {"charges": "-1/-2", "above_valence_band_eV": null, "below_conduction_band_eV": null}, {"charges": "-2/-3", "above_valence_band_eV": 0.99, "below_conduction_band_eV": 0.25, "kind": "hole localised at the defect"}], "formation_energy_with_fermi_level_at_valence_band_top_eV": {"+1": 1.95, "-1": 2.62, "-2": 3.16, "-3": 4.15}, "formation_energy_with_fermi_level_in_mid_gap_eV": 1.92, "growth_for_these_energies": {"favours_the_defect": "most", "chemical_potentials_from_elements_at_0_K_eV": {"In": -2.06}, "in_equilibrium_with": ["the phases into which the crystal would decompose, in its place", "solid AgInS₂ from the Materials Project", "solid AgS₂ (structure by analogy)"]}, "opposite_growth": {"chemical_potentials_from_elements_at_0_K_eV": {"In": -0.93}, "in_equilibrium_with": ["the phases into which the crystal would decompose, in its place", "elemental Ag", "solid AgInS₂ from the Materials Project", "solid AgIn₅S₈ from the Materials Project"], "adds_to_formation_energy_eV": 1.13}, "unpaired_electrons": {"+1": 0, "-1": 0, "-2": 1, "-3": 0}}, "structure": {"cell": {"a": 20.972, "b": 3.984, "c": 5.849, "beta": 106.12}, "sites": [["Ag", "2a", 0, 0, 0], ["Ag", "2a", 0.2118, 0, 0.206], ["Zn", "2a", 0.4117, 0, 0.4127], ["In", "2a", 0.6032, 0, 0.6118], ["In", "2a", 0.8092, 0, 0.8003], ["S", "2a", 0.1066, 0, 0.8678], ["S", "2a", 0.3167, 0, 0.067], ["S", "2a", 0.5033, 0, 0.2746], ["S", "2a", 0.7061, 0, 0.4747], ["S", "2a", 0.903, 0, 0.6209]], "relaxed_in": "r²SCAN", "starting_structure": "a calculated one, made by putting other elements into a structure from the Materials Project or the Crystallography Open Database and relaxing it with the learned potential PET-OMat"}, "ground_state": {"method": "r²SCAN", "program": "our DFT code", "energy_above_hull_meV_per_atom": 21, "magnetic_order": "none"}, "notes_on_the_results": {"notes": ["Charges from +1 to −3 were calculated, in a supercell of 50 atoms whose images lie 9.9 Å apart. There, at one mean-value k-point, away from Γ, VASP relaxed 26 defect structures with PBEsol, and then, with r²SCAN, the best at each charge that the defect held. A relaxation stops, often at its first step in the second functional, once it is predicted to gain under 4 meV more in the first or 8 meV in the second, and that gain is counted. One that runs out of steps may have up to 50 meV left. The size correction (after Kumagai and Oba) uses a static permittivity of 9.2 to 10.2 by axis. Of two sites it is on the one that is lowest at a charge of −3, by 1.08 eV in PBEsol. Its other charges were started only there, and on another site its levels may differ.", "Aligned by the mean electrostatic potential, HSE06's valence-band top lies 0.47 eV below r²SCAN's, and its conduction-band bottom 0.18 eV above r²SCAN's, whose gap is 0.60 eV with the supercell's settings. Unless it is said below, a deep level stays put while those edges move, so its depth changes by that edge's shift.", "The level (+1/−1) takes more than one electron at once (negative U), and there the charge 0 lies 0.22 eV higher by a hydrogen-like estimate. The level (−1/−2) isn't settled, since if the localised hole comes out too deep, it comes out too near the valence band. The crossing (−1/−3) doesn't depend on that, and lies 0.77 eV above the valence-band top. At the level (−2/−3) the hole is localised on and around one S (one with 2 Ag and 1 In neighbours). Its energy is taken from the orbital that it empties, in the distorted cell with that orbital filled, since r²SCAN would spread it out, and moves with the valence-band top from r²SCAN to HSE06. In our tests holes that spread this far over their neighbours came out 0.2 to 0.3 eV too deep in a cell of the usual size.", "At a charge of −3, its 4 nearest S (at first 2.45 to 2.51 Å away) move about 0.15 Å inwards. At a charge of −1, one S atom nearby moves 1.4 Å towards the site, and then has 1 S at 2.10 Å and 2 Ag at 2.48 Å. At a charge of +1, one S atom nearby moves 2.3 Å, into the empty site, and then has 2 S at 2.10 Å. At a charge of −2 the defect has the localised hole. 25% of its orbital is on one S, with 36% in all on two Ag and 17% in all on two more S nearby. The first S's bond to In, of 2.38 Å, lengthens by 0.08 Å, and its 2 bonds to Ag, of 2.47 Å, shorten by 0.05 Å.", "These energies put the crystal 21 meV per atom above its competing phases of other formulas, which is within the functional's error, so it is taken as level with them, which narrows the chemical potentials' range or fixes them.", "The following capture's numbers are only for information, and aren't settled, since the carrier is loosely trapped, and in GaN such a one's emission came out 0.8 eV too low. At a charge of −2 the defect can capture an electron from the conduction-band bottom, which frees 0.25 eV. The atoms then move, by 3.7 amu^½ Å in mass-weighted distance, and give 0.21 eV to phonons, so the emission peaks at 0.04 eV. Of that relaxation, 0.08 eV is the correction for the cell's size, mostly for the ions' polarisation beyond it. The motion and its forces are only those within the cell. By the forces that set off that motion, the phonons' mean energy is 28 meV, and so the Huang–Rhys factor is 7.2. That makes the band 0.18 eV wide at half its height in the cold, and 0.25 eV at 300 K. The two states' parabolas cross 0.00 eV up, which is the classical barrier to capture without light. Any error in HSE06's gap passes into these energies.", "With the Fermi level at the conduction-band bottom, Zn on In's site and a distant vacancy of Zn together cost 1.0 eV less, so there this vacancy may turn into such a pair.", "These numbers aren't settled, and are only for information. Counted from the valence-band top, the runs put the level (−1/−2) at 0.54 eV.", "The size correction reaches 2.5 eV, so the energy at a charge of −3 is less sure. The charge −2 is stable by only 0.22 eV, which is within this method's error, so it may not be stable at all. Only the nearest neighbours are listed, so longer bonds may be left out."]}, "run_times": {"this_property": ["Our DFT code, r²SCAN single point (10 atoms, 40 k-points): 11 s on 4 vCPUs (Intel Xeon Platinum 8259CL).", "Our DFT code, HSE06 single point (10 atoms, 100 k-points): 4.2 min on 16 vCPUs (AMD EPYC).", "Our DFT code, r²SCAN single point with band energies (10 atoms, 100 k-points, bands at 4 k-points): 17 s on 4 vCPUs (AMD EPYC).", "Our DFT code, r²SCAN DFPT Γ-point phonons, permittivity and Born charges with their ground state (10 atoms, 160 k-points, further k-points of its own for the field's response): 12 min on 4 vCPUs (Intel Xeon Platinum 8124M).", "pydefect, finite-size charge corrections, 36 runs: 2 to 5 s each on 4 vCPUs, summing to 1.7 min.", "Its runs, timed or not, include those on the perfect crystal, and any on an element, but not those behind its hull of competing phases."]}}